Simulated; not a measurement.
{"formula": "TiMo(PO4)3", "space_group": "R3c", "property": "refractive index and optical absorption", "method": {"name": "r²SCAN+U by independent particles, moved to HSE06's gap, without excitons, local fields, phonons or spin–orbit coupling", "program": "dft", "known_error": "We have no test on magnets, and in our tests on 54 other crystals with direct gaps over 1.2 eV, it missed the refractive index measured below the gap by 3% on average."}, "notes": ["Those differ slightly, which adds to the error of any difference between the runs, and can by itself fail a check.", "In a magnet one shift for all transitions is crude, and those within an ion's own shell, which colour many such crystals, are missing.", "The onsets share the error of HSE06's gap. In our one test on a magnet of a 4d or 5d metal HSE06's gap was about 2 eV wider than the measured one, and in 44 magnetic insulators of 3d metals it missed by 0.7 eV on average.", "The remaining notes are on the crystal's structure and ground state.", "The gap in r²SCAN+U may be too narrow, but a U on Mo or W can also open a gap in a crystal that is really a metal.", "r²SCAN+U can choose the wrong magnetic order, or give one to a crystal that really has none.", "A U can give moments to a compound with one d electron that really has none, as it does the metal SrVO₃, and VO₂, whose ions really pair."], "caution": "Some of these results are doubtful; see the notes after them.", "structure": {"cell": {"a": 8.633, "c": 21.44}, "sites": [["Ti", "6a", 0, 0, -0.0004], ["Mo", "6a", 0, 0, 0.2201], ["P", "18b", 0.0029, 0.2859, 0.1096], ["O", "18b", 0.0205, 0.1927, 0.0527], ["O", "18b", 0.0283, 0.1961, 0.772], ["O", "18b", 0.1573, 0.468, 0.8361], ["O", "18b", 0.1657, 0.4708, 0.1157]], "relaxed_in": "r²SCAN+U (U = 1.4 eV on Ti and 2.7 eV on Mo)", "starting_structure": "a calculated one from the Materials Project"}, "values": {"refractive_index_at_long_wavelengths": 1.94, "electronic_permittivity": 3.78, "refractive_index_at_589_nm": 2.05, "refractive_index_at_589_nm_by_polarisation": {"across c": 2.06, "along c": 2.03}, "birefringence_at_long_wavelengths": 0.029, "birefringence_at_589_nm": 0.032, "abbe_number": null, "onset_of_direct_absorption_at_1_per_μm_eV": 1.97, "onset_above_band_gap_eV": 0.11, "onset_of_direct_absorption_at_10_per_μm_eV": 3.17, "direct_absorption_at_589_nm_per_μm": 0, "efficiency_of_an_ideal_solar_cell_0.5_μm_thick_by_direct_absorption_percent": 8.4}, "ground_state": {"method": "r²SCAN+U", "program": "dft", "energy_above_hull_meV_per_atom": 19, "magnetic_order": "antiferromagnetic", "kind_of_order_is_decided_in_this_method": false}, "notes_on_the_results": {"notes": ["Every transition is moved up by 0.46 eV, which makes the least direct gap 1.86 eV, as in HSE06. That is also its band gap.", "The transition across r²SCAN+U's least direct gap, at Γ, is forbidden or nearly so: its Kane energy 2|p|²/m is under 0.01 eV. The first transition at that point whose mean Kane energy is 1 eV or more lies 2.68 eV higher.", "The polarisations' onsets lie close together: their spread, from where one reaches 1 per μm to where all do, is 0.01 eV.", "Up to 9 eV, the mean ε₂, smoothed, has peaks of 3.9 at 3.7 eV, 3.9 at 4.8 eV and 1.8 at 8.3 eV.", "The mean index rises by 0.1317 from 656 to 486 nm, for an Abbe number of 8.0, which doesn't count, since the crystal absorbs at or near those wavelengths.", "Sunlight (AM1.5G) offers 17.9 mA/cm² above the band gap of 1.86 eV, of which a film 500 nm thick on a mirror, with no reflection at its front, absorbs 6.0. With only the radiative loss of a perfect absorber with that gap, a film's efficiency would be 8.4%.", "HSE06 can hold up moments and open a false gap in a compound of a 4d or 5d metal that is really a metal, as many ruthenates and molybdates are.", "The remaining notes are on the crystal's structure and ground state.", "The magnetic order is undecided, since the lowest states are too close to rank with confidence.", "The gap depends on the order: in r²SCAN+U and on the same k-points, another state, with a net moment of 1.0 μB per formula unit, has a gap that is 0.32 eV narrower."]}, "run_times": {"this_property": ["HSE06 single point with band energies (34 atoms, 16 k-points, bands at 2 k-points, spin-polarised): 2.0 min on 16 vCPUs (AMD EPYC).", "PBEsol+U single point, 2 runs (34 atoms, 9 k-points, spin-polarised): 17 to 19 s each on 4 vCPUs (AMD EPYC).", "PBEsol+U search for the lowest filling of the orbitals (34 atoms, 9 k-points, spin-polarised, light settings): 96 s on 4 vCPUs (AMD EPYC).", "HSE06 single point with band energies (34 atoms, 16 k-points, bands at 2 k-points, spin-polarised): 6.5 min on 16 vCPUs (Intel Xeon).", "r²SCAN+U single point with independent-particle optics, 2 runs (34 atoms, 108 k-points, spin-polarised): 85 s (1 k-point for the optics, 64 empty bands) and 48 min (120 empty bands) on 16 vCPUs (AMD EPYC).", "Together these used 16 vCPU-hours."]}}